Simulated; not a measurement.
{"formula": "As2O3", "space_group": "C2", "property": "effective masses", "method": {"name": "r²SCAN+rVV10 without spin–orbit coupling or phonons, as the bare bands' conductivity masses, averaged over each edge's carriers at 300 K", "program": "The DFT code and BoltzTraP2 26.3.1", "known_error": "In our tests against HSE06 with spin–orbit coupling, r²SCAN's mean masses were 8% off for the electrons of 12 semiconductors and 13% off for the holes of nine, which were mostly too light."}, "notes": ["The layers lie in the ab plane.", "A carrier's mass is the harmonic mean over directions.", "The distance to the next band is the least at one k-point, among the states within 0.1 eV of the edge.", "Coordinates of k are in the reciprocal axes of the conventional cell.", "The remaining notes are on the crystal's structure and ground state.", "The gap in r²SCAN+rVV10 is typically 20 to 30% too narrow, by our tests."], "values": {"electron_mass_mₑ": 1.2, "electron_masses_by_direction_mₑ": {"along b": 0.68, "at 9° from c": 1.4, "at 9° from the normal to the bc plane": 3.4}, "electron_mass_within_layers_mₑ": 1.0, "electron_density_of_states_mass_mₑ": 1.4, "effective_density_of_conduction_states_at_300_K_per_cm3": 4.4e+19, "conduction_bottom_at": "zone-boundary point k = (1, 0, 0)", "distance_to_the_next_conduction_band_eV": 0.72, "hole_mass_mₑ": 1.3, "hole_masses_by_direction_mₑ": {"along b": 0.85, "along [10−1]": 1.1, "at 21° from the normal to the ab plane": 4.9}, "hole_mass_within_layers_mₑ": 1.0, "hole_density_of_states_mass_mₑ": 1.6, "effective_density_of_valence_states_at_300_K_per_cm3": 5.1e+19, "valence_top_at": "Γ", "distance_to_the_next_valence_band_eV": 1.46}, "structure": {"cell": {"a": 8.395, "b": 4.463, "c": 5.218, "beta": 122.46}, "sites": [["As", "4c", 0.2197, 0, 0.1869], ["O", "2a", 0, 0.1994, 0], ["O", "4c", 0.1514, 0.7976, 0.8418]], "relaxed_in": "r²SCAN+rVV10", "starting_structure": "a calculated one from the Alexandria database"}, "ground_state": {"method": "r²SCAN+rVV10", "program": "dft", "energy_above_hull_meV_per_atom": 15, "magnetic_order": "none"}, "notes_on_the_results": {"notes": ["The remaining notes are on the crystal's structure and ground state.", "The crystal's relaxation began in space group P1 with 5 atoms in the primitive cell, and ended within 0.03 Å of the higher symmetry of space group C2.", "The crystal lies 15 meV per atom above another structure of this formula, a measured one (COD 9009693) in space group P2_1/c."]}, "run_times": {"this_property": ["r²SCAN+rVV10 single point with band energies, 3 runs (5 atoms, 5×5×5 k-mesh): from 7 s (bands at 320 k-points) to 9 s (bands at 325 k-points) on 16 vCPUs (AMD EPYC), summing to 23 s.", "r²SCAN+rVV10 single point with band energies, 2 runs (5 atoms, 5×5×5 k-mesh): 13 s (bands at 225 k-points) and 17 s (bands at 295 k-points) on 4 vCPUs (AMD EPYC).", "BoltzTraP2, band interpolation and Boltzmann transport (5 atoms, 2 bands, 805 irreducible k-points): 21 s on 4 vCPUs (AMD EPYC).", "Together these used 9.5 vCPU-minutes."]}}